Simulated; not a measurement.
{"title": "A matched pair for the selective deposition of Mo: MoO₂Cl₂, with SiMe₃(NMe₂) as the inhibitor, on Rh(111) and on HfO₂", "precursor": "MoO₂Cl₂ [dichlorodioxomolybdenum]", "inhibitor": "SiMe₃(NMe₂) [(dimethylamino)trimethylsilane]", "co-reactant": "H₂ [hydrogen]", "series": ["Selective deposition: MoO₂Cl₂ [dichlorodioxomolybdenum], after SiMe₃(NMe₂) [(dimethylamino)trimethylsilane], on two surfaces. The first is each member in turn, and the second is amorphous HfO₂ with 6.7 OH per nm²"], "method": "Plane-wave PAW DFT, on periodic slabs. Learned potentials quenched any glass and proposed the poses and paths, and r²SCAN+rVV10 refined the lowest, so it gives the structures, bond lengths and charges. The other functionals' energies are single points on those structures, with hybrids only where the slab has a gap. A lower pose or path may exist, and only a few sorts of first reaction were searched. On a layer those were up to three sorts at what is left of the surface, and one attack on the inhibitor.", "known_errors": "Such calculations failed our test of whether they predict a measured selectivity. A kinetic rule, which we fixed beforehand, turned their energies into a call of growth on one surface, on the other, or with no selectivity. It was right for 22 of 50 published cases (44%), where always saying “no selectivity” is right for 25. Of the 25 selective cases it got 6 and had 3 backwards, and it called 9 of the other 25 selective. Where all the functionals agreed it was right for 19 of 38. On 24 further cases it got 11, as does that same guess. This tests the slabs, the energies and that rule together, and says nothing of any one energy's accuracy. The simpler comparisons of rates that are given here weren't tested themselves, and neither they nor the methods' agreement should be read as a forecast of whether or where a film grows. Each surface is one small, ideal patch, which is taken to stay as it is. A rate is that of the most reactive site that was found, however scarce, so a face with few such sites can seem as reactive as one with many. Steps, grain boundaries, dirt, later reactions, the precursor's decomposition in the gas and the growth of nuclei are left out, so a ratio of first steps' rates isn't a film's selectivity. This method's transition states missed our check against measurements: r²SCAN+rVV10 put 18 of 19, mostly of small molecules on silicon and metals, lower against the gas than experiments do, and was off by 0.38 eV on average (76% of their mean size, or 3.7 decades in a rate at 250 °C), and rev-vdW-DF2 by 0.30 eV (59%). A second check judged r²SCAN+rVV10's mean errors by pass marks that we fixed beforehand. Its measurements are mostly of small molecules, and its desorptions mostly of weakly bound ones, near 200 K. The 55 free-energy barriers to desorption from metals were 22% off, mostly too high, which passes, but is no better than guessing one value for all (rev-vdW-DF2 was 30% off, mostly too low, and misses). Without Au and Ag r²SCAN+rVV10's error is 32%, which would miss. The 31 on bare oxides and graphite were 18% off, which passes (rev-vdW-DF2 was 29% off, and misses). The 20 prefactors of desorption were 1.5 decades off, mostly too high, which only just passes, but is no better than guessing one value for all. The 16 free-energy barriers to a first reaction on metals were 26% off, mostly too low, which misses (rev-vdW-DF2 was 26% off, mostly too low, and misses). The 14 free-energy barriers to a layer's decomposition on metals were 51% off, mostly too high, which misses, and is no better than guessing one value for all (rev-vdW-DF2 was 50% off, and misses). The worst was four times too high, in a perfect layer that left its fragments no free site, and 3 more layers gave no value. The 10 chances that a precursor reacts at a collision were 4.2 decades off, too high in 8, which misses, and is no better than guessing one value for all (rev-vdW-DF2 was 4.0 decades off, too high in 8, and misses). About half of those references are our estimates from the dose that saturates a face, whereas the calculation is for its best site. The 12 chances that H₂ or CH₄ reacts at a collision with a metal were 1.6 decades off, too high in 12, which passes (rev-vdW-DF2 was 1.0 decades off, too high in 10, and passes). The 43 full layers' densities were 27% off, which misses. On metals the outcome was right for 42 of 43 molecules that react on heating, and 18 of 27 that leave whole, which misses. Another 5 of its slowest cases hadn't ended. No rate was checked for a precursor of Mo, Ru or Hf, on a native oxide, or for any precursor on a layer.", "definitions": "Energies are electronic ones, in eV, with no zero-point term. A binding energy, a top and a reaction energy count from the surface and the molecule apart, and are negative where they lie lower. A reaction's top is its highest saddle, or what stands in for one, and its products may lie higher still. Its barrier is that top above the whole molecule's bound state, as it's given. No barrier was searched between that state and the gas or a path's start, so the desorption barrier is taken as the binding's size. A reaction's values are those of the site where its path was followed, and its product may lie lower at another. A table of the fastest reaction's rates takes each method's own fastest at each temperature. But on a layer each reaction's way in from the gas was followed too, and gives the top where it's the harder step. A layer's loss counts from the intact layer, with any co-reactant apart. It's that of one of the better-held molecules, so a weaker one may go sooner, and the last ones later. A method that has no value for it is given r²SCAN+rVV10's in the fates. Those and the uptakes are a freshly dosed layer's, before any co-reactant. A star marks what is bound to the surface, and ·H a molecule or ligand that has taken up a hydrogen.", "rates": {"about": "Rates are by transition-state theory, from each named method's energies on r²SCAN+rVV10's structures, with a value for each temperature. The spread is the range of the methods' logarithms. rev-vdW-DF2 and optB88-vdW are close kin, so their agreement shows little. Gases are ideal, with their translation, rigid rotation, symmetry number and spin. Calculated vibrations are r²SCAN+rVV10's harmonic ones, of the whole molecule and of the surface's light atoms that it engages. A small imaginary one counts as real, and any under 50 cm⁻¹ is raised to that. Vibrations from the clean face are r²SCAN+rVV10's harmonic ones for the same sort of state without the inhibitor, so they leave out any entropy that crowding takes. Estimated vibrations come from a rule of ours, which turns a gas's rigid motions into soft vibrations and is fitted to calculated ones, so their prefactors are only typical ones. On 919 calculated states, most of them outside that fit, it misses the free energy's thermal part by 12% on average (about 13-fold in a rate at 280 °C), and by far more with bulky ligands, so it's shifted to match a like calculated state where there is one. Every site is taken to cover 0.2 nm², to match the calculated one, to ignore its neighbours and to trap each molecule that strikes it while it's empty. Desorption follows from that by detailed balance. “At once” marks a constant over kT/h, about 10¹³ s⁻¹, where this theory fails and no spread is given. A reaction's rate is how fast an unreacted site is converted for good, if that were its only reaction. A product can fall back until its by-product leaves, or until a further step uses it up, which is assumed to take a second. Only the time that a site spends unreacted is counted, so a rate can exceed that step's. A reaction with no barrier, whose product lies below the bound molecule, is taken straight from the gas, with no wait as that molecule, so its rate is an upper limit. A layer's group that leaves as a molecule counts as lost only once it's in the gas. An H atom that splits off an arriving molecule on a metal is assumed not to return. The rate includes the wait for a molecule, so it can't exceed the collisions, and methods that all reach that limit may still differ on the barrier. Tunnelling, other conformers and a weakly bound molecule's free gliding are left out, so the spread isn't the whole error. These are single steps on an ideal face, and not rates of growth.", "celsius": [250, 400, 550], "pressures_Pa": {"precursor": 10, "inhibitor": 100, "co-reactant": 100}}, "surfaces": {"Rh(111)": {"is": "bare Rh(111)", "note": "In r²SCAN+rVV10 this slab is slightly lower with weak magnetic moments, which are probably an artefact of the functional.", "work_function_eV": {"r²SCAN+rVV10": 5.22}}, "HfO₂": {"is": "amorphous HfO₂ with 6.7 OH per nm²", "note": "This is one patch of 1.2 nm² of one glass, whose sites differ from each other and from other patches'.", "slab's_band_edges_from_the_vacuum_eV": {"r²SCAN+rVV10": {"highest_filled": -5.69, "lowest_empty": -1.4}, "HSE06-D3(BJ)": {"highest_filled": -6.39, "lowest_empty": -1.07}}}}, "precursor_on_the_clean_surfaces": {"Rh(111)": {"cell": "0.99 nm², 64 atoms before the gas, 3×3 k-points and 540 eV", "whole_molecule": {"held_by": "3 bonds between its Mo and the face's Rh, 1 bond between its Cl and the face's Rh and 2 bonds between its O and the face's Rh", "shortest_distances_Å": {"its Mo to the face's Rh": 2.66, "its Cl to the face's Rh": 2.37, "its O to the face's Rh": 2.08}, "its_most_stretched_bond": "Mo–Cl, by 10%", "bader_charge_of_the_bound_molecule_e": -0.57, "binding_energy_eV": {"r²SCAN+rVV10": -2.31, "rev-vdW-DF2": -1.8, "optB88-vdW": -1.79, "spread": "0.52 eV (23%)"}, "vibrations": "calculated", "desorption": {"log10_prefactor_per_second_at_400_C": 17.0, "log10_rate_constant_per_second": {"r²SCAN+rVV10": [-4.1, 0.6, 3.6], "rev-vdW-DF2": [0.8, 4.4, 6.7], "optB88-vdW": [0.9, 4.5, 6.7], "spread": [5.0, 3.9, 3.1]}}}, "fastest_reaction_by_r²SCAN+rVV10_at_400_C": {"equation": "MoO₂Cl₂ → MoO₂Cl* + Cl*", "doubts": ["Some of these results are doubtful; see the notes after them."], "sort": "scission of its Mo–Cl bond", "bader_charge_of_the_gas's_atoms_at_its_end_e": -0.64, "reaction_energy_eV": {"r²SCAN+rVV10": -3.19, "rev-vdW-DF2": -2.6, "optB88-vdW": -2.56, "spread": "0.63 eV (20%)"}, "vibrations": "calculated", "notes_on_the_results": {"doubts": ["No barrier was found on the path to its product, so its rate is an upper limit.", "Its reaction energy is that of a lower form of the product, to which no way was calculated."]}}, "log10_rate_of_the_fastest_reaction_per_site_per_second": {"r²SCAN+rVV10": [4.2, 4.2, 4.1], "rev-vdW-DF2": [4.2, 4.1, 2.2], "optB88-vdW": [4.2, 4.1, 2.0], "spread": [0.0, 0.1, 2.1]}, "other_reactions": [{"equation": "MoO₂Cl₂ → MoOCl₂* + O*", "no_result": "DFT followed it, but its top, its product or its rate was unsound, so its values are left out. As calculated it wasn't clearly faster than those that are given, though it might be."}]}, "HfO₂": {"doubts": ["Some of these results are doubtful; see the notes after them."], "whole_molecule": {"held_by": "2 bonds between its Mo and the face's O, 1 bond between its O and the face's Hf, 1 hydrogen bond between its Cl and the face's H and 1 hydrogen bond between its O and the face's H", "shortest_distances_Å": {"its Mo to the face's O": 2.07, "its O to the face's Hf": 2.21, "its Cl to the face's H": 2.14}, "its_most_stretched_bond": "Mo–Cl, by 9%", "bader_charge_of_the_bound_molecule_e": -0.22, "binding_energy_eV": {"r²SCAN+rVV10": -1.92, "rev-vdW-DF2": -1.5, "optB88-vdW": -1.7, "HSE06-D3(BJ)": -1.88, "ωB97M-V": -1.86, "spread": "0.42 eV (22%)"}, "vibrations": "calculated", "desorption": {"log10_prefactor_per_second_at_400_C": 18.1, "log10_rate_constant_per_second": {"r²SCAN+rVV10": [0.8, 4.7, 7.1], "rev-vdW-DF2": [4.8, 7.8, 9.7], "optB88-vdW": [3.0, 6.4, 8.5], "HSE06-D3(BJ)": [1.3, 5.0, 7.4], "ωB97M-V": [1.4, 5.1, 7.5], "spread": [4.0, 3.1, 2.6]}}}, "fastest_reaction_by_r²SCAN+rVV10_at_400_C": {"equation": "O–H* + MoO₂Cl₂ → O–MoO₂Cl* + HCl", "doubts": ["Some of these results are doubtful; see the notes after them."], "sort": "exchange of its Cl with the face's O–H", "lengths_at_its_top_Å": {"O–H, parting": 1.37, "H–Cl, forming": 1.44, "Mo–O, forming": 1.89}, "barrier_eV": {"r²SCAN+rVV10": 0.59, "rev-vdW-DF2": 0.48, "optB88-vdW": 0.54, "HSE06-D3(BJ)": 0.46, "ωB97M-V": 0.71, "spread": "0.25 eV (42%)"}, "reaction_energy_with_the_by_product_in_the_gas_eV": {"r²SCAN+rVV10": -1.02, "rev-vdW-DF2": -0.77, "optB88-vdW": -0.89, "HSE06-D3(BJ)": -1.1, "ωB97M-V": -1.01, "spread": "0.33 eV (32%)"}, "the_same_with_the_product_settled_to_a_lower_form_which_the_rates_do_not_use_eV": {"r²SCAN+rVV10": -1.22, "rev-vdW-DF2": -0.93, "optB88-vdW": -1.05, "HSE06-D3(BJ)": -1.31, "ωB97M-V": -1.21, "spread": "0.38 eV (31%)"}, "desorption_barrier_of_the_by_product_eV": {"r²SCAN+rVV10": 0.36, "rev-vdW-DF2": 0.33, "optB88-vdW": 0.36, "HSE06-D3(BJ)": 0.38, "ωB97M-V": 0.28, "spread": "0.10 eV (28%)"}, "vibrations": "calculated", "log10_prefactor_per_second_at_400_C": 12.4, "notes_on_the_results": {"doubts": ["An approximate top stands in for its transition state, so its rate is rough.", "Its top is a saddle that a separate search of ours found, and wasn't converged again here."]}}, "log10_rate_of_the_fastest_reaction_per_site_per_second": {"r²SCAN+rVV10": [4.2, 4.2, 4.1], "rev-vdW-DF2": [4.2, 4.2, 4.0], "optB88-vdW": [4.2, 4.2, 4.1], "HSE06-D3(BJ)": [4.2, 4.2, 4.1], "ωB97M-V": [4.2, 4.2, 4.1], "spread": [0.0, 0.0, 0.1]}, "other_reactions": [{"equation": "MoO₂Cl₂ → MoO₂Cl* + Cl*", "doubts": ["Some of these results are doubtful; see the notes after them."], "r²SCAN+rVV10": {"reaction_energy_eV": -1.87}, "notes_on_the_results": {"doubts": ["At 400 °C its product mostly falls back.", "One of its bonds parts where no saddle was located, so its saddle is that of another stage.", "Its saddle is very loose, or another motion's."]}}, {"equation": "O–H* + MoO₂Cl₂ → O–MoOCl₂(OH)*", "doubts": ["Some of these results are doubtful; see the notes after them."], "r²SCAN+rVV10": {"reaction_energy_eV": -1.96}, "notes_on_the_results": {"doubts": ["At 400 °C its product mostly falls back.", "Its reaction energy is that of a lower form of the product, to which no way was calculated."]}}], "notes_on_the_results": {"doubts": ["D3's coefficients for Mo switch near these structures, by a step of about 0.09 eV for each such atom, so HSE06-D3(BJ)'s values are less sure."]}}}, "inhibitor_on_the_clean_surfaces": {"Rh(111)": {"cell": "0.99 nm², 64 atoms before the gas, 3×3 k-points and 510 eV", "whole_molecule": {"held_by": "1 bond between its N and the face's Rh", "shortest_distances_Å": {"its N to the face's Rh": 2.26}, "its_most_stretched_bond": "Si–N, by 5%", "bader_charge_of_the_bound_molecule_e": 0.11, "binding_energy_eV": {"r²SCAN+rVV10": -1.53, "rev-vdW-DF2": -1.17, "optB88-vdW": -1.26, "spread": "0.36 eV (24%)"}, "vibrations": "calculated", "desorption": {"log10_prefactor_per_second_at_400_C": 18.5, "log10_rate_constant_per_second": {"r²SCAN+rVV10": [4.5, 7.7, 9.6], "rev-vdW-DF2": [8.0, 10.4, 11.8], "optB88-vdW": [7.1, 9.7, 11.3], "spread": [3.5, 2.7, 2.2]}}}, "fastest_reaction_by_r²SCAN+rVV10_at_400_C": {"equation": "SiMe₃(NMe₂) → C₅H₁₄NSi* + H*, by C–H scission", "doubts": ["Some of these results are doubtful; see the notes after them."], "sort": "scission of one of its C–H bonds", "lengths_at_its_top_Å": {"C–H, parting": 1.45}, "bader_charge_of_the_gas's_atoms_at_its_end_e": -0.28, "barrier_eV": {"r²SCAN+rVV10": 0.38, "rev-vdW-DF2": 0.41, "optB88-vdW": 0.52, "spread": "0.14 eV (37%)"}, "reaction_energy_eV": {"r²SCAN+rVV10": -1.95, "rev-vdW-DF2": -1.5, "optB88-vdW": -1.5, "spread": "0.45 eV (23%)"}, "vibrations": "calculated and estimated", "log10_prefactor_per_second_at_400_C": 12.5, "notes_on_the_results": {"doubts": ["By r²SCAN+rVV10 at 400 °C its H could return within a second, so its rate holds only if that H is carried off.", "Its reaction energy is that of a lower form of the product, to which no way was calculated."]}}, "log10_rate_of_the_fastest_reaction_per_site_per_second": {"r²SCAN+rVV10": [5.3, 5.3, 5.2], "rev-vdW-DF2": [5.3, 4.9, 4.0], "optB88-vdW": [5.3, 4.8, 3.9], "spread": [0.0, 0.5, 1.3]}, "other_reactions": [{"equation": "SiMe₃(NMe₂) → SiMe₃* + NMe₂*", "doubts": ["Some of these results are doubtful; see the notes after them."], "r²SCAN+rVV10": {"reaction_energy_eV": -1.86}, "notes_on_the_results": {"doubts": ["Its top is a constrained structure, and no saddle.", "At 400 °C its product mostly falls back.", "On its path the molecule comes near its periodic image, so the values include that contact."]}}]}, "HfO₂": {"whole_molecule": {"held_by": "1 bond between its N and the face's Hf", "shortest_distances_Å": {"its N to the face's Hf": 2.73}, "its_most_stretched_bond": "Si–N, by 4%", "bader_charge_of_the_bound_molecule_e": 0.02, "binding_energy_eV": {"r²SCAN+rVV10": -1.17, "rev-vdW-DF2": -0.89, "optB88-vdW": -1.18, "HSE06-D3(BJ)": -1.27, "ωB97M-V": -1.31, "spread": "0.42 eV (36%)"}, "vibrations": "calculated", "desorption": {"log10_prefactor_per_second_at_400_C": 19.1, "log10_rate_constant_per_second": {"r²SCAN+rVV10": [9.3, 11.5, 12.9], "rev-vdW-DF2": [12.1, "at once", "at once"], "optB88-vdW": [9.3, 11.5, 12.8], "HSE06-D3(BJ)": [8.4, 10.8, 12.3], "ωB97M-V": [8.0, 10.5, 12.0], "spread": [4.1, null, null]}}}, "fastest_reaction_by_r²SCAN+rVV10_at_400_C": {"equation": "O–H* + SiMe₃(NMe₂) → O–SiMe₃* + HNMe₂", "sort": "exchange of its NMe₂ with the face's O–H", "lengths_at_its_top_Å": {"O–H, parting": 1.67, "H–N, forming": 1.04, "Si–O, forming": 1.85}, "barrier_eV": {"r²SCAN+rVV10": 0.76, "rev-vdW-DF2": 0.59, "optB88-vdW": 0.73, "HSE06-D3(BJ)": 0.84, "ωB97M-V": 0.98, "spread": "0.39 eV (51%)"}, "reaction_energy_with_the_by_product_in_the_gas_eV": {"r²SCAN+rVV10": -0.96, "rev-vdW-DF2": -0.85, "optB88-vdW": -0.94, "HSE06-D3(BJ)": -1.02, "ωB97M-V": -0.95, "spread": "0.17 eV (18%)"}, "desorption_barrier_of_the_by_product_eV": {"r²SCAN+rVV10": 0.95, "rev-vdW-DF2": 0.84, "optB88-vdW": 1.01, "HSE06-D3(BJ)": 0.97, "ωB97M-V": 0.93, "spread": "0.17 eV (18%)"}, "vibrations": "calculated", "log10_prefactor_per_second_at_400_C": 11.7}, "log10_rate_of_the_fastest_reaction_per_site_per_second": {"r²SCAN+rVV10": [0.4, -0.3, -0.6], "rev-vdW-DF2": [-0.8, -1.1, -1.4], "optB88-vdW": [0.7, 0.0, -0.4], "HSE06-D3(BJ)": [0.5, -0.1, -0.5], "ωB97M-V": [-0.4, -0.9, -1.1], "spread": [1.5, 1.1, 1.0]}, "other_reactions": [{"equation": "SiMe₃(NMe₂) → SiMe₃* + NMe₂*, with further changes of bonds", "doubts": ["Some of these results are doubtful; see the notes after them."], "r²SCAN+rVV10": {"reaction_energy_eV": -1.41}, "notes_on_the_results": {"doubts": ["Bonds other than its own changed too, and the energies include that.", "Its reaction energy is that of a lower form of the product, to which no way was calculated."]}}]}}, "inhibitor_layers": {"Rh(111)": {"form": "a layer of SiC₅H₁₄N from SiMe₃(NMe₂), held by C–Rh and N–Rh bonds (SiMe₃(NMe₂) → SiC₅H₁₄N* + ½ H₂)", "molecules_in_the_cell": 2, "molecules_per_nm2": 2.0, "height_Å": 5.4, "bonds_to_the_face": {"C–Rh": {"for_each_molecule": 1.0, "mean_Å": 2.08}, "N–Rh": {"for_each_molecule": 1.0, "mean_Å": 2.22}}, "share_of_the_face_hidden_from_above": 0.81, "widest_opening_from_above_Å": 3.1, "widest_opening_with_one_missing_Å": 4.9, "energy_of_adding_the_first_eV": {"r²SCAN+rVV10": -1.28, "rev-vdW-DF2": -0.99, "optB88-vdW": -1.05, "spread": "0.29 eV (23%)"}, "loss_by_heat": {"equation": "C₅H₁₄NSi* → CH₂* + C₄H₁₂NSi*", "doubts": ["Only the scission of one of each molecule's Si–C bonds was searched. Its other bonds may part far sooner.", "Some of these results are doubtful; see the notes after them."], "top_eV": {"r²SCAN+rVV10": 0.26, "rev-vdW-DF2": 0.22, "optB88-vdW": 0.3, "spread": "0.08 eV (31%)"}, "reaction_energy_eV": {"r²SCAN+rVV10": -0.42, "rev-vdW-DF2": -0.39, "optB88-vdW": -0.25, "spread": "0.17 eV (40%)"}, "vibrations": "calculated and estimated", "log10_rate_of_crossing_its_top_per_molecule_per_second": {"r²SCAN+rVV10": [10.6, 11.1, 11.5], "rev-vdW-DF2": [11.0, 11.5, 11.7], "optB88-vdW": [10.3, 10.9, 11.3], "spread": [0.7, 0.6, 0.4]}, "notes_on_the_results": {"doubts": ["By r²SCAN+rVV10 at 400 °C its product mostly falls back, so its rate of crossing is an upper limit on its decomposing by this path.", "In C₅H₁₄NSi* → CH₂* + C₄H₁₂NSi* nothing was followed to the gas. Its products lie where the path ended, which may be far above their lowest places. So the molecule may decompose nearly as fast as it crosses that top."]}}}, "HfO₂": {"height_Å": 3.5, "bonds_to_the_face": {"Si–O": {"for_each_molecule": 1.0, "mean_Å": 1.66}}, "share_of_the_face_hidden_from_above": 0.76, "widest_opening_from_above_Å": 3.5, "widest_opening_with_one_missing_Å": 5.1, "face's_protons_left_in_the_cell": {"O–H": 5}, "energy_of_adding_the_first_eV": {"r²SCAN+rVV10": -1.02, "rev-vdW-DF2": -0.89, "optB88-vdW": -1.01, "HSE06-D3(BJ)": -1.08, "ωB97M-V": -1.03, "spread": "0.19 eV (19%)"}, "loss_by_heat": {"equation": "C₃H₉OSi* + H* → C₃H₁₀OSi", "top_eV": {"r²SCAN+rVV10": 0.8, "rev-vdW-DF2": 0.73, "optB88-vdW": 0.74, "HSE06-D3(BJ)": 0.8, "ωB97M-V": 0.88, "spread": "0.15 eV (19%)"}, "note": "In r²SCAN+rVV10 its top is crossed far faster than this, and the rate is set by the escape of what leaves.", "reaction_energy_with_the_by_product_adsorbed_eV": {"r²SCAN+rVV10": 0.79, "rev-vdW-DF2": 0.72, "optB88-vdW": 0.72, "HSE06-D3(BJ)": 0.78, "ωB97M-V": 0.82, "spread": "0.10 eV (13%)"}, "reaction_energy_with_the_by_product_in_the_gas_eV": {"r²SCAN+rVV10": 2.28, "rev-vdW-DF2": 2.02, "optB88-vdW": 2.25, "HSE06-D3(BJ)": 2.31, "ωB97M-V": 2.36, "spread": "0.34 eV (15%)"}, "vibrations": "calculated", "log10_rate_per_molecule_per_second": {"r²SCAN+rVV10": [-2.8, 1.8, 4.7], "rev-vdW-DF2": [-0.3, 3.8, 6.3], "optB88-vdW": [2.0, 4.9], "HSE06-D3(BJ)": [-3.1, 1.6, 4.5], "ωB97M-V": [-3.6, 1.2, 4.2]}}, "loss_by_H₂": {"equation": "C₃H₉OSi* + H₂ → C₃H₁₀OSi + H*", "top_eV": {"r²SCAN+rVV10": 1.52, "rev-vdW-DF2": 1.53, "optB88-vdW": 1.58, "HSE06-D3(BJ)": 1.52, "ωB97M-V": 1.61, "spread": "0.09 eV (6%)"}, "reaction_energy_with_the_by_product_in_the_gas_eV": {"r²SCAN+rVV10": 2.01, "rev-vdW-DF2": 1.93, "optB88-vdW": 2.15, "HSE06-D3(BJ)": 1.98, "ωB97M-V": 1.98, "spread": "0.22 eV (11%)"}, "vibrations": "calculated", "log10_rate_per_molecule_per_second": {"r²SCAN+rVV10": [-12.2, -8.9, -6.7], "rev-vdW-DF2": [-12.3, -8.9, -6.8], "optB88-vdW": [-12.9, -9.3, -7.1], "HSE06-D3(BJ)": [-12.2, -8.8, -6.7], "ωB97M-V": [-13.1, -9.6, -7.3], "spread": [0.9, 0.8, 0.6]}}}}, "precursor_on_a_full_layer": {"Rh(111)": {"note": "These take the layer as given, though r²SCAN+rVV10 doesn't show it to stay at 250 or 400 or 550 °C.", "cell": "0.99 nm², with 106 atoms in the slab and its layer, 2×2 k-points and a cutoff of 540 eV", "not_searched": ["The products of an attack at the N that anchors the inhibitor, with a ligand going to the face's Rh didn't keep their bonds as DFT relaxed them."], "whole_molecule": {"held_by": "bonding of its Mo to the face's Rh, bonding of its O to the face's Rh and bonding of its Cl to the face's Rh", "shortest_distances_Å": {"its Cl to the face's Rh": 2.49, "its O to the face's Rh": 2.06, "its Mo to the face's Rh": 2.41}, "height_of_its_Mo_above_the_undisturbed_layer's_highest_heavy_atom_Å": -2.4, "bader_charge_of_the_bound_molecule_e": -0.78, "binding_energy_eV": {"r²SCAN+rVV10": -2.12, "rev-vdW-DF2": -1.66, "optB88-vdW": -1.72, "spread": "0.46 eV (22%)"}, "vibrations": "estimated", "desorption": {"log10_prefactor_per_second_at_400_C": 17.1, "log10_rate_constant_per_second": {"r²SCAN+rVV10": [-2.2, 2.1, 4.8], "rev-vdW-DF2": [2.3, 5.6, 7.7], "optB88-vdW": [1.6, 5.1, 7.3], "spread": [4.5, 3.5, 2.9]}}}, "fastest_reaction_by_r²SCAN+rVV10_at_400_C": {"equation": "MoO₂Cl₂ → MoO₂Cl* + Cl*", "sort": "scission of its Mo–Cl bond", "lengths_at_its_top_Å": {"Mo–Cl, parting": 2.35}, "barrier_eV": {"r²SCAN+rVV10": 1.04, "rev-vdW-DF2": 1.07, "optB88-vdW": 0.95, "spread": "0.12 eV (12%)"}, "top_eV": {"r²SCAN+rVV10": -1.09, "rev-vdW-DF2": -0.59, "optB88-vdW": -0.78, "spread": "0.50 eV (46%)"}, "vibrations": "from the clean face and estimated", "log10_prefactor_per_second_at_400_C": 13.2}, "log10_rate_of_the_fastest_reaction_per_site_per_second": {"r²SCAN+rVV10": [2.7, 4.0, 3.2], "rev-vdW-DF2": [2.4, 2.9, 0.2], "optB88-vdW": [3.4, 2.9, 0.1], "spread": [1.0, 1.1, 3.1]}, "other_reactions": [{"equation": "MoO₂Cl₂ → MoOCl₂* + O*", "doubts": ["Some of these results are doubtful; see the notes after them."], "r²SCAN+rVV10": {"top_eV": -0.71}, "notes_on_the_results": {"doubts": ["At 400 °C its product mostly falls back.", "The search moved inhibitors by up to 1.6 Å across the face, and the energies include that. No barrier to those moves was calculated, so the layer may block more than this shows."]}}]}, "HfO₂": {"note": "These take the layer as given, though r²SCAN+rVV10 doesn't show it to stay at 400 or 550 °C.", "not_searched": ["The clean face's reaction O–H* + MoO₂Cl₂ → O–MoOCl₂(OH)* wasn't searched here."], "whole_molecule": {"held_by": "bonding of its Mo to the face's O and hydrogen bonding of its O to the face's H", "shortest_distances_Å": {"its O to the face's H": 1.75, "its Mo to the face's O": 2.07}, "height_of_its_Mo_above_the_undisturbed_layer's_highest_heavy_atom_Å": -3.2, "bader_charge_of_the_bound_molecule_e": -0.25, "binding_energy_eV": {"r²SCAN+rVV10": -1.19, "rev-vdW-DF2": -0.83, "optB88-vdW": -1.09, "HSE06-D3(BJ)": -1.43, "spread": "0.60 eV (50%)"}, "vibrations": "estimated", "desorption": {"log10_prefactor_per_second_at_400_C": 17.8, "log10_rate_constant_per_second": {"r²SCAN+rVV10": [6.8, 9.2, 10.8], "rev-vdW-DF2": [10.3, 12.0, 13.0], "optB88-vdW": [7.7, 10.0, 11.4], "HSE06-D3(BJ)": [4.5, 7.5, 9.4], "spread": [5.8, 4.5, 3.6]}}}, "fastest_reaction_by_r²SCAN+rVV10_at_400_C": {"equation": "O–H* + MoO₂Cl₂ → O–MoO₂Cl* + HCl", "doubts": ["Some of these results are doubtful; see the notes after them."], "sort": "exchange of its Cl with the face's O–H", "lengths_at_its_top_Å": {"O–H, parting": 2.22, "H–Cl, forming": 1.3, "Mo–O, forming": 1.89}, "barrier_eV": {"r²SCAN+rVV10": 0.88, "rev-vdW-DF2": 0.82, "optB88-vdW": 0.8, "HSE06-D3(BJ)": 0.85, "spread": "0.08 eV (9%)"}, "top_eV": {"r²SCAN+rVV10": -0.32, "rev-vdW-DF2": -0.01, "optB88-vdW": -0.29, "HSE06-D3(BJ)": -0.58, "spread": "0.57 eV (178%)"}, "reaction_energy_with_the_by_product_in_the_gas_eV": {"r²SCAN+rVV10": -0.33, "rev-vdW-DF2": -0.16, "optB88-vdW": -0.36, "HSE06-D3(BJ)": -0.64, "spread": "0.48 eV (145%)"}, "vibrations": "calculated and from the clean face and estimated", "log10_prefactor_per_second_at_400_C": 13.2, "notes_on_the_results": {"doubts": ["Its saddle wasn't followed down to the reactants and the products.", "In the learned potential its products didn't keep the equation's bonds while they lay together on the surface, so only their energy apart is given.", "Other bonds changed too, or an inhibitor was pushed up, and the energies include that."]}}, "log10_rate_of_the_fastest_reaction_per_site_per_second": {"r²SCAN+rVV10": [2.2, 1.5, 1.2], "rev-vdW-DF2": [-0.8, -0.8, -0.7], "optB88-vdW": [1.9, 1.3, 1.0], "HSE06-D3(BJ)": [4.0, 3.4, 2.7], "spread": [4.8, 4.2, 3.4]}, "other_reactions": [{"equation": "MoO₂Cl₂ → MoO₂Cl* + Cl*", "doubts": ["Some of these results are doubtful; see the notes after them."], "r²SCAN+rVV10": {"top_eV": 0.03}, "notes_on_the_results": {"doubts": ["At 400 °C its product mostly falls back.", "Other bonds changed too, or an inhibitor was pushed up, and the energies include that."]}}, {"equation": "O–[C₃H₉Si]* + MoO₂Cl₂ → O–MoOCl₂(O[C₃H₉Si])*, where the inhibitor's group is in square brackets", "doubts": ["Some of these results are doubtful; see the notes after them."], "r²SCAN+rVV10": {"top_eV": 0.26}, "notes_on_the_results": {"doubts": ["At 400 °C its product mostly falls back.", "Its saddle wasn't followed down to the reactants and the products."]}}]}}, "precursor_on_a_layer_with_one_molecule_missing": {"Rh(111)": {"note": "These take the layer as given, though r²SCAN+rVV10 doesn't show it to stay at 250 or 400 or 550 °C.", "cell": "0.99 nm², with 85 atoms in the slab and its layer, 2×2 k-points and a cutoff of 540 eV", "not_searched": ["No further reaction was searched, since in the learned potential the precursor reacts freely with the face itself."], "whole_molecule": {"held_by": "bonding of its Mo to the face's Rh, bonding of its Cl to the face's Rh and bonding of its O to the face's Rh", "shortest_distances_Å": {"its Mo to the face's Rh": 2.64}, "height_of_its_Mo_above_the_undisturbed_layer's_highest_heavy_atom_Å": -2.6, "bader_charge_of_the_bound_molecule_e": -0.78, "binding_energy_eV": {"r²SCAN+rVV10": -2.78, "rev-vdW-DF2": -2.31, "optB88-vdW": -2.35, "spread": "0.47 eV (17%)"}, "vibrations": "estimated", "desorption": {"log10_prefactor_per_second_at_400_C": 17.1, "log10_rate_constant_per_second": {"r²SCAN+rVV10": [-8.6, -2.8, 0.8], "rev-vdW-DF2": [-4.0, 0.7, 3.7], "optB88-vdW": [-4.4, 0.4, 3.4], "spread": [4.6, 3.5, 2.9]}}}, "fastest_reaction_by_r²SCAN+rVV10_at_400_C": {"equation": "MoO₂Cl₂ → MoO₂Cl* + Cl*", "doubts": ["Some of these results are doubtful; see the notes after them."], "sort": "scission of its Mo–Cl bond", "reaction_energy_eV": {"r²SCAN+rVV10": -3.07, "rev-vdW-DF2": -2.59, "optB88-vdW": -2.61, "spread": "0.48 eV (16%)"}, "vibrations": "from the clean face and estimated", "notes_on_the_results": {"doubts": ["No barrier was found on the path to its product, so its rate is an upper limit.", "That nothing hinders its way from the gas is the learned potential's finding alone."]}}, "log10_rate_of_the_fastest_reaction_per_site_per_second": {"r²SCAN+rVV10": [4.2, 4.2, 4.1], "rev-vdW-DF2": [4.2, 4.1, 2.1], "optB88-vdW": [4.2, 4.1, 2.3], "spread": [0.0, 0.1, 2.0]}, "other_reactions": [{"equation": "MoO₂Cl₂ → its products* (Mo–Cl parted)", "doubts": ["Some of these results are doubtful; see the notes after them."], "r²SCAN+rVV10": {"reaction_energy_eV": -2.94}, "notes_on_the_results": {"doubts": ["No barrier was found.", "That nothing hinders its way from the gas is the learned potential's finding alone."]}}]}, "HfO₂": {"note": "These take the layer as given, though r²SCAN+rVV10 doesn't show it to stay at 400 or 550 °C.", "doubts": ["Some of these results are doubtful; see the notes after them."], "not_searched": ["The clean face's reaction O–H* + MoO₂Cl₂ → O–MoOCl₂(OH)* wasn't searched here."], "whole_molecule": {"held_by": "bonding of its Mo to the face's O, bonding of its O to the face's Hf and hydrogen bonding of its Cl to the face's H", "shortest_distances_Å": {"its Mo to the face's O": 2.08, "its O to the face's Hf": 2.37}, "height_of_its_Mo_above_the_undisturbed_layer's_highest_heavy_atom_Å": -3.4, "bader_charge_of_the_bound_molecule_e": -0.22, "binding_energy_eV": {"r²SCAN+rVV10": -1.61, "rev-vdW-DF2": -1.21, "optB88-vdW": -1.47, "HSE06-D3(BJ)": -1.74, "spread": "0.53 eV (33%)"}, "vibrations": "estimated", "desorption": {"log10_prefactor_per_second_at_400_C": 18.7, "log10_rate_constant_per_second": {"r²SCAN+rVV10": [3.4, 6.8, 9.0], "rev-vdW-DF2": [7.2, 9.8, 11.4], "optB88-vdW": [4.7, 7.8, 9.8], "HSE06-D3(BJ)": [2.1, 5.8, 8.1], "spread": [5.1, 4.0, 3.3]}}}, "fastest_reaction_by_r²SCAN+rVV10_at_400_C": {"equation": "O–H* + MoO₂Cl₂ → O–MoO₂Cl* + HCl", "sort": "exchange of its Cl with the face's O–H", "lengths_at_its_top_Å": {"O–H, parting": 1.11, "H–Cl, forming": 1.7, "Mo–O, forming": 1.92}, "barrier_eV": {"r²SCAN+rVV10": 0.75, "rev-vdW-DF2": 0.68, "optB88-vdW": 0.69, "HSE06-D3(BJ)": 0.73, "spread": "0.07 eV (9%)"}, "top_eV": {"r²SCAN+rVV10": -0.85, "rev-vdW-DF2": -0.54, "optB88-vdW": -0.78, "HSE06-D3(BJ)": -1.02, "spread": "0.48 eV (56%)"}, "reaction_energy_with_the_by_product_in_the_gas_eV": {"r²SCAN+rVV10": -0.74, "rev-vdW-DF2": -0.57, "optB88-vdW": -0.72, "HSE06-D3(BJ)": -0.94, "spread": "0.37 eV (50%)"}, "desorption_barrier_of_the_by_product_eV": {"r²SCAN+rVV10": 0.41, "rev-vdW-DF2": 0.37, "optB88-vdW": 0.47, "HSE06-D3(BJ)": 0.44, "spread": "0.10 eV (24%)"}, "vibrations": "calculated and from the clean face and estimated", "log10_prefactor_per_second_at_400_C": 13.2}, "log10_rate_of_the_fastest_reaction_per_site_per_second": {"r²SCAN+rVV10": [4.2, 4.1, 3.6], "rev-vdW-DF2": [3.6, 2.5, 1.8], "optB88-vdW": [4.2, 3.9, 3.2], "HSE06-D3(BJ)": [4.2, 4.2, 4.0], "spread": [0.6, 1.7, 2.2]}, "other_reactions": [{"equation": "MoO₂Cl₂ → MoO₂Cl* + Cl*", "doubts": ["Some of these results are doubtful; see the notes after them."], "notes_on_the_results": {"doubts": ["Its top is a constrained structure, and no saddle.", "At 400 °C its product mostly falls back.", "No top was located before its product, and none is given. A constrained structure beyond that product stands in for one in its rates, which would be about the same without it.", "Other bonds changed too, or an inhibitor was pushed up, and the energies include that."]}}, {"equation": "O–[C₃H₉Si]* + MoO₂Cl₂ → O–MoOCl₂(O[C₃H₉Si])*, where the inhibitor's group is in square brackets", "r²SCAN+rVV10": {"top_eV": 0.53, "reaction_energy_eV": -1.46}}], "notes_on_the_results": {"doubts": ["D3's coefficients for Mo switch near these structures, by a step of about 0.12 eV for each such atom, so HSE06-D3(BJ)'s values are less sure."]}}}, "comparison": {"about": "These are calculated steps on ideal slabs, and no forecast of whether or where a film grows, even where the methods agree. A rule that we built on such steps called 22 of 50 published cases of selective deposition rightly (44%), where always saying “no selectivity” gets 25. What follows comes from the same states as the rates above. The precursor's uptake is how often an empty site gains it for at least a second. Where the bound molecule stays that long, every collision is assumed to count, less any that a calculated saddle before that state turns back. Otherwise it's the collisions times the chance of its likeliest reaction that leaves its central atom there. It has a range where a product can fall back or carry that atom off, or where the whole molecule, if it ignored its neighbours, would fill most sites but leaves within a second, as the further step that uses that state up takes a second or no time. Where r²SCAN+rVV10 has a by-product leave within that second, its calculated exit is the further step, and gives no range. By our own criterion the inhibitor stays where a lone molecule takes the layer's form within 100 s at 100 Pa, and then can't return to the gas within a second. A form that loses an H to a metal, or an acidic one to a bare metallic nitride's N or a metal's adsorbed O (whose hop to the metal is assumed), stays instead unless it's over 0.2 eV uphill in free energy, with that H adsorbed or gone as H₂ at 0.1 Pa, and always where we lack the H's energy. The layer is then taken to be complete, unless heat removes one of its molecules, or takes one over the top of a scission on a metal (other than a β hydrogen's), within a second, which may only thin it, and the precursor then has no rate. Nor has it where a form that wouldn't last crosses such a top, or loses one of two fragments other than H, sooner than it returns to the gas. Otherwise, where no form stays the surface is taken to be clean, though a few molecules may still break there, and where only another form does, whose layer wasn't calculated, the precursor has no rate. A layer is full by our own cut-off on what a further molecule gains, and a missing molecule's site is as it was before the inhibitor came. Further bonds, cross-links and reactions of a molecule's leftover ligands are left out, and only a few sorts of loss were searched. A form that has given off a by-product is assumed not to return, though on a hydroxylated oxide it might, by taking a neighbouring OH's proton.", "the_inhibitor's_fate": {"Rh(111)": {"note": "These leave out a possible way of decomposing, which wasn't searched.", "r²SCAN+rVV10": ["thins or decomposes", "thins or decomposes", "thins or decomposes"], "rev-vdW-DF2": ["thins or decomposes", "thins or decomposes", "thins or decomposes"], "optB88-vdW": ["thins or decomposes", "thins or decomposes", "thins or decomposes"]}, "HfO₂": {"r²SCAN+rVV10": ["stays", "thins or decomposes", "thins or decomposes"], "rev-vdW-DF2": ["stays", "thins or decomposes", "thins or decomposes"], "optB88-vdW": ["stays", "thins or decomposes", "thins or decomposes"], "HSE06-D3(BJ)": ["stays", "thins or decomposes", "thins or decomposes"], "ωB97M-V": ["stays", "thins or decomposes", "thins or decomposes"]}}, "log10_of_the_precursor's_uptake_on_Rh(111)_over_that_on_HfO₂": {"without the inhibitor": {"r²SCAN+rVV10": [0.0, 0.0, 0.0], "rev-vdW-DF2": [0.0, 0.0, "-1.8 to 0.1"], "optB88-vdW": [0.0, 0.0, "-2.1 to 0.0"], "spread": [0.0, 0.0, 2.1]}}, "at_400_C": {"the inhibitor": "By r²SCAN+rVV10, on Rh(111) the inhibitor thins or decomposes, and on HfO₂ it thins or decomposes. On Rh(111) the layer's form lasts only if the H that it loses is carried off. On Rh(111) heat breaks up a better-held molecule of the layer in very roughly 10^-11 s (C₅H₁₄NSi* → CH₂* + C₄H₁₂NSi*, -0.4 eV), though its fragments may rejoin. What that leaves can differ from the calculated gap. On HfO₂ heat removes a better-held molecule of the layer in about 10^-2 s (C₃H₉OSi* + H* → C₃H₁₀OSi, +2.3 eV). What that leaves can differ from the calculated gap.", "without the inhibitor": "By r²SCAN+rVV10, on Rh(111) the precursor is taken up by reacting (MoO₂Cl₂ → MoO₂Cl* + Cl*), at about 10^4 s⁻¹. On Rh(111) DFT didn't search for a barrier on the way to that path's start, so the rate may be too high. On HfO₂ the precursor is taken up by reacting (O–H* + MoO₂Cl₂ → O–MoO₂Cl* + HCl), at very roughly 10^4 s⁻¹. On HfO₂ the top is approximate, so the rate is rough. Its calculated uptake is within tenfold on the two by all 3 methods. It's over 1 s⁻¹ on both by all 3 methods."}}}